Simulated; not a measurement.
{"formula": "YNb2Ga4", "space_group": "I4/mmm", "property": "electric field gradients and quadrupole couplings", "method": {"name": "r²SCAN", "program": "dft", "known_error": "In our tests on 74 crystals, 83 quadrupole couplings of various elements lay typically 10% from the measured ones, and within 25% four times in five, though small ones can be far off."}, "notes": ["The gradients are for atoms at rest. Vzz is the tensor's principal value of largest size. A coupling is the size of eQVzz/h, for the isotope's tabulated quadrupole moment Q (Stone, IAEA, INDC(NDS)-0833, 2021)."], "caution": "Some of these results are doubtful; see the notes after them.", "structure": {"cell": {"a": 6.722, "c": 5.562}, "sites": [["Y", "2a", 0, 0, 0], ["Nb", "4d", 0, 0.5, 0.25], ["Ga", "8h", 0.3053, 0.3053, 0]], "relaxed_in": "r²SCAN", "starting_structure": "a calculated one, made by putting other elements into a structure from the Materials Project or the Crystallography Open Database and relaxing it with the learned potential PET-OMat"}, "values": {"sites": {"Y": {"Vzz_1e21_V_per_m2": 6.85, "asymmetry": 0.0}, "Nb": {"Vzz_1e21_V_per_m2": -9.17, "asymmetry": 0.0, "isotope": "93Nb", "quadrupole_coupling_size_MHz": 71.0, "highest_NQR_line_MHz": 11.8}, "Ga": {"Vzz_1e21_V_per_m2": -8.32, "asymmetry": 0.04, "Vzz_axis": "at right angles to c", "isotope": "69Ga", "quadrupole_coupling_size_MHz": 34.4, "highest_NQR_line_MHz": 17.2}}}, "ground_state": {"method": "r²SCAN", "program": "dft", "energy_above_hull_meV_per_atom": 26, "magnetic_order": "none"}, "notes_on_the_results": {"notes": ["Among the atoms of Ga, Vzz lies along 2 different directions.", "By Löwdin's projections, Ga's p orbital along the axis of Vzz holds 0.86 electrons, and the two across it 0.72 each on average. These counts move charge from anions to cations, so they compare only between sites with like neighbours, and to about 0.03 electron. In our tests an imbalance of under 0.2 electron followed the gradient poorly.", "At Y and Nb, a coarser mesh of k-points may change the gradient by up to a quarter, or by 0.04 × 10²¹ V/m² where it is small."]}, "run_times": {"this_property": ["r²SCAN single point with electric field gradients (7 atoms, 15×15×15 k-mesh): 10 s on 16 vCPUs (AMD EPYC).", "r²SCAN single point with electric field gradients (7 atoms, 1,536 k-points): 18 s on 4 vCPUs (AMD EPYC).", "r²SCAN single point (7 atoms, 9×9×9 k-mesh): 14 s on 4 vCPUs (AMD EPYC).", "Together these used 4.8 vCPU-minutes."]}}